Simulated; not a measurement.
{"formula": "Ba2ScGaS5", "space_group": "Cmc2_1", "property": "orbital make-up of the electronic states", "method": {"name": "r²SCAN+rVV10, with Löwdin's projections of the states", "program": "our DFT code", "known_error": "In our tests on 61 crystals, our DFT code and VASP agreed within 0.05 eV on a centre and 1 point on a share nine times in ten, but another choice of orbitals often changes a share by 10 to 60% of itself, and typically moves a centre by 0.1 eV, or by 0.3 for an early metal's d and 0.7 for a metal's p."}, "notes": ["Our DFT code projects the states on free atoms' orbitals, made orthogonal by Löwdin's method, and our own script averages over energy, so counts and shares are approximate.", "A shell's centre is the mean energy of the middle 80% of its filled states, over all its element's atoms, and its marks are the means around their 10% and 90% points. Its count includes its share of the bonds, so a formally empty shell has one too.", "Energies are from the valence-band top, and states are counted down to −17 eV. A shell may have gaps between its marks, so its centre is a mean and needn't be a level. Weight in a distant band can pull a mark far out, and the centre too.", "The shares of the highest filled and the lowest empty state are means over any states that are degenerate with them. Those within 0.3 eV can differ, since a flatter band nearby can outweigh that state.", "The rest of the states lies in shells that aren't named, such as most elements' outer s, or in no orbital, as between the atoms. Most metals' empty p shells aren't projected on, so their neighbours' counts and shares take in part of that weight.", "The empty d shell of Ba is projected on for the shares, and not for the counts.", "The d shells of Ba and Sc are wide enough to take in part of the neighbours' states, so their weight in the filled states can be too high.", "These states are calculated without spin–orbit coupling, which would split Ba 5p.", "The remaining notes are on the crystal's structure and ground state.", "The gap in r²SCAN+rVV10 is typically 20 to 30% too narrow, by our tests."], "structure": {"cell": {"a": 3.939, "b": 17.882, "c": 12.702}, "sites": [["Ba", "4a", 0, 0.1199, 0], ["Ba", "4a", 0, 0.1321, 0.3676], ["Sc", "4a", 0, 0.2083, 0.662], ["Ga", "4a", 0, 0.4392, 0.2514], ["S", "4a", 0, 0.0513, 0.6503], ["S", "4a", 0, 0.2945, 0.0319], ["S", "4a", 0, 0.3141, 0.304], ["S", "4a", 0, 0.3449, 0.6809], ["S", "4a", 0, 0.5002, 0.4036]], "relaxed_in": "r²SCAN+rVV10", "starting_structure": "a calculated one from the Alexandria database"}, "values": {"filled_shells": {"Ba 5p": {"electrons_per_atom": 6.0, "centre_eV": -11.6, "lower_mark_eV": -12.5, "upper_mark_eV": -10.3}, "Sc 3d": {"electrons_per_atom": 1.6, "centre_eV": null, "lower_mark_eV": null, "upper_mark_eV": -0.8}, "Ga 4s": {"electrons_per_atom": 1.0, "centre_eV": -7.3, "lower_mark_eV": -13.1, "upper_mark_eV": -4.6}, "Ga 4p": {"electrons_per_atom": 1.7, "centre_eV": null, "lower_mark_eV": null, "upper_mark_eV": -2.0}, "S 3p": {"electrons_per_atom": 5.0, "centre_eV": -1.62, "lower_mark_eV": -3.7, "upper_mark_eV": -0.5}}, "shares_within_0.3_eV_of_the_valence_band_top_percent": {"S 3p": 90, "Ba 5d": 4, "Sc 3d": 2, "the rest": 3}, "shares_within_0.3_eV_of_the_conduction_band_bottom_percent": {"Sc 3d": 37, "Ba 5d": 24, "Ga 4s": 11, "S 3p": 10, "Ga 4p": 7, "the rest": 11}, "shares_of_the_highest_filled_state_percent": {"S 3p": 93, "Sc 3d": 2, "Ba 5d": 2, "Ga 4p": 1, "the rest": 2}, "shares_of_the_lowest_empty_state_percent": {"Sc 3d": 46, "Ba 5d": 41, "S 3p": 4, "Ga 4p": 1, "Ga 4s": 1, "the rest": 7}}, "ground_state": {"method": "r²SCAN+rVV10", "program": "our DFT code", "energy_above_hull_meV_per_atom": 17, "magnetic_order": "none"}, "notes_on_the_results": {"notes": ["Part of Sc 3d lies far down, among the s bands, which pull its lower mark down to −8.7 eV, and can pull its centre too, which comes out at −2.15 eV, so neither is given as a value.", "Part of Ga 4p lies far down, among the s bands, which pull its lower mark down to −12.4 eV, and can pull its centre too, which comes out at −6.00 eV, so neither is given as a value.", "The highest energy at which Ba 5p holds most of the states is −11.23 eV, with no empty range between that and the next filled states."]}, "run_times": {"this_property": ["Our DFT code, r²SCAN+rVV10 single point with density of states, 2 runs (18 atoms, 147 k-points, 1,125-point k-mesh for the density of states): 2.0 to 2.3 min each on 16 vCPUs (AMD EPYC).", "Of these, the runs added for the analysis of the shells (methods run: r²SCAN+rVV10) used 37 vCPU-minutes.", "Of these, the runs added for the analysis of the band edges (methods run: r²SCAN+rVV10) used 33 vCPU-minutes.", "A calculation may also rest on runs that weren't added for it."]}}